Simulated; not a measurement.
{"material": "amorphous Si₈₄H₈N₈ at 2.337 g/cm³", "nominal_atomic_percent": {"H": 8.0, "N": 8.0, "Si": 84.0}, "how_its_cells_were_made": "Learned potentials (NEPs) cooled 6 melts of about 106 atoms (starting temperature 2300 to 3200 K) at 5 to 28 K/ps, at the stated density. Of several coolings of each, the amorphous one of lowest energy was annealed by the learned potential PET-MAD. The amorphous ones were 4 from NEP89 and 2 from the NEP fitted to PBEsol. VASP, in r²SCAN+rVV10 without spin, then relaxed each glass's atoms at 0 K. Springs hindered gas molecules from forming while it was hot. The density is an input. So fast a quench leaves far more dangling bonds than a real film has, and the composition may really crystallise or unmix.", "cell": "Number 2 of 6. One cell's values scatter about the glass's.", "atoms_in_the_cell": {"H": 9, "N": 9, "Si": 90}, "structure": {"method": "A learned potential's quench, last relaxed in r²SCAN+rVV10 by our DFT code.", "cubic_cell_side_angstrom": 12.368, "positions_angstrom": {"H": [[8.38, 5.39, 4.35], [0.62, 5.94, 2.84], [0.13, 11.21, 7.98], [1.68, 5.24, 11.45], [12.03, 4.48, 0.82], [0.09, 10.13, 1.77], [10.97, 5.89, 0.64], [9.18, 11.33, 2.69], [7.98, 3.13, 3.35]], "N": [[8.29, 8.12, 9.26], [9.04, 10.73, 10.41], [10.99, 0.24, 6.32], [3.05, 0.87, 1.98], [1.33, 0.72, 6.62], [1.84, 2.92, 7.62], [0.83, 2.18, 1.21], [2.9, 3.42, 2.88], [3.38, 2.98, 0.09]], "Si": [[9.82, 8.51, 0.83], [9.23, 3.35, 2.54], [3.07, 11.78, 11.46], [8.55, 3.19, 0.33], [0.94, 2.4, 6.16], [11.69, 6.84, 10.26], [11.45, 8.75, 8.88], [2.39, 2.51, 4.33], [8.47, 6.7, 8.24], [11.0, 1.91, 5.75], [11.97, 7.96, 6.78], [6.47, 7.16, 2.32], [5.66, 8.16, 6.08], [10.37, 1.95, 11.87], [4.19, 12.12, 6.03], [1.98, 0.45, 3.3], [0.8, 10.4, 4.91], [10.65, 1.73, 3.42], [0.87, 7.4, 2.98], [10.14, 3.61, 8.75], [3.97, 0.61, 9.62], [3.18, 2.75, 10.74], [3.01, 7.04, 8.77], [0.57, 8.26, 11.72], [6.6, 8.45, 9.54], [8.93, 8.54, 4.66], [4.12, 11.07, 8.11], [4.48, 6.4, 3.32], [6.45, 1.15, 10.04], [0.69, 9.89, 10.07], [10.76, 5.24, 5.5], [4.67, 3.96, 9.35], [9.36, 10.61, 12.17], [9.75, 11.49, 5.81], [0.66, 11.87, 11.24], [0.29, 5.68, 6.91], [8.28, 4.72, 9.51], [5.3, 6.5, 8.98], [3.93, 10.02, 2.5], [12.03, 8.73, 1.46], [10.15, 6.59, 11.96], [3.85, 9.6, 11.12], [6.58, 6.15, 6.97], [9.06, 0.05, 3.72], [3.58, 7.34, 5.34], [4.96, 3.66, 0.49], [1.93, 1.24, 8.2], [2.52, 2.41, 1.47], [1.33, 8.19, 5.14], [3.03, 7.84, 2.16], [6.17, 0.3, 1.36], [8.76, 7.42, 2.65], [6.03, 9.78, 7.78], [12.28, 3.19, 0.12], [3.95, 12.03, 1.18], [0.16, 11.83, 6.62], [7.2, 10.69, 0.73], [9.62, 5.42, 3.47], [9.52, 3.53, 6.51], [11.15, 12.19, 0.35], [10.94, 9.59, 5.1], [6.72, 3.12, 8.68], [7.14, 3.8, 6.38], [2.96, 11.07, 4.35], [5.99, 2.87, 4.46], [4.91, 5.47, 11.32], [2.64, 5.81, 6.8], [6.11, 9.17, 11.63], [8.21, 5.36, 11.75], [8.09, 11.07, 7.47], [10.25, 1.44, 9.6], [2.76, 7.97, 12.28], [12.35, 0.89, 2.11], [6.41, 6.87, 0.01], [4.53, 4.1, 2.86], [0.9, 3.23, 10.38], [6.82, 0.77, 3.65], [6.57, 2.06, 12.28], [2.76, 6.14, 10.95], [6.86, 9.62, 4.68], [0.18, 1.12, 9.69], [12.13, 4.83, 9.08], [8.45, 12.2, 9.54], [3.38, 3.68, 7.36], [9.25, 9.58, 9.07], [9.76, 7.15, 6.37], [6.22, 9.46, 2.49], [2.78, 9.38, 9.04], [6.41, 11.76, 5.49], [4.21, 2.13, 5.76]]}}, "density": {"method": "It's an input.", "g_per_cm3": 2.34}, "pressure": {"method": "The static pressure at that density, in r²SCAN+rVV10 by our DFT code.", "known_error": "It was within 1.5 GPa of VASP's in 19 films. It depends on the quench, and isn't a prediction of a deposited film's stress.", "gpa": 1.7}, "thermal_conductivity": {"method": "Calculated by the harmonic theory of Allen and Feldman, in r²SCAN+rVV10 without spin, by our plane-wave PAW DFT code. That relaxed the cell's atoms again at its volume, to 0.003 eV/Å, and found its force constants by perturbation theory, at 500 eV and the k-point (¼, ¼, ¼). They were interpolated to 4×4×4 wavevectors. The long-ranged forces of the Born charges are left out in this cell, where the filled and empty levels at that k-point, which may be a defect's, lie within 0.5 eV, and the levels there are smeared by 0.05 eV. A mode's diffusivity sums its couplings to the others by the heat flux, and we gave that sum's delta function a Gaussian's standard deviation of 1.2 meV, which is four spacings of the lower half of the modes. The modes have Bose–Einstein statistics, and the structure is frozen at every temperature. Anharmonicity, the long free paths of sound waves, any electrons' heat and a film's interfaces are left out.", "known_error": "It failed its check, and can read far too low. For 17 films of silicon nitride, silicon and carbon at room temperature, it gave a median 0.7 of the measured value, and 0.4 to 1.0 for eight in ten. It told them apart no better than one constant does. Hydrogenated silicon came out at a third of the measured value, and a bulk diamond-like carbon at under a tenth. Three carbon films read 0.8 to 1.5 at room temperature, and 0.4 to 0.9 at 100 K.", "cautions": ["Some of these results are doubtful; see the notes after them."], "at_300_k_w_per_m_k": 0.694, "along_x_y_and_z_at_300_k_w_per_m_k": [0.73, 0.654, 0.699], "by_temperature_w_per_m_k": {"100 K": 0.415, "150 K": 0.546, "200 K": 0.621, "250 K": 0.666, "300 K": 0.694, "400 K": 0.726, "500 K": 0.742, "600 K": 0.751}, "notes_on_the_results": {"cautions": ["In this cell, halving or doubling the Gaussian changes the value at 100 K by 16%."]}}, "run_times": ["r²SCAN+rVV10 relaxation, perturbation theory and Allen–Feldman sums in our DFT code (108 atoms): 1,684 s on 16 vCPUs (AMD EPYC)."]}